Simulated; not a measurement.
{"formula": "TbCoSn", "space_group": "Pnma", "property": "magnetic moments under pressure", "method": {"name": "r²SCAN, from cells of slightly less and more volume with the shape and atoms relaxed, at 0 K", "program": "our DFT code", "known_error": "In our tests of r²SCAN on three strongly magnetic metals, the net moment's fall with pressure was within 12% of the measured one in two of them, but three times too small in YFe₂, and in 29 crystals whose d ln m/d ln V was 1 or more, another meta-GGA found no magnetic order in half, and typically differed by a factor of two in the rest; none of those tests used our PAW files with 4f in the core."}, "notes": ["The values leave out spin–orbit coupling.", "The remaining notes are on the crystal's structure and ground state.", "A real form can lie above another if it is made at high pressure or temperature. DFT can also misrank two forms, as r²SCAN puts rutile above anatase, and hcp Co above bcc.", "Tb is calculated as trivalent, with its 4f electrons held in the core, so their moment and levels are left out. Its PAW file is pslibrary's, regenerated with an added f projector that was set by agreement with VASP.", "r²SCAN puts the magnetic metals Cr, Fe and Co too low in energy beside many of their compounds, so one that has been made can seem unstable, most of all where that element is among its competing phases.", "The ground state's values with spin–orbit coupling are our DFT code's without it, plus the changes that VASP finds in r²SCAN, since our DFT code can't add it with our PAW files that hold 4f electrons in the core.", "r²SCAN can give a metal moments that are too large, or that the real one lacks, and can choose the wrong order."], "caution": "The crystal's structure or ground state is in some doubt; see the notes after the results.", "structure": {"cell": {"a": 7.4, "b": 4.599, "c": 7.443}, "sites": [["Tb", "4c", 0.0248, 0.25, 0.2108], ["Co", "4c", 0.3437, 0.25, 0.9333], ["Sn", "4c", 0.2071, 0.25, 0.6029]], "relaxed_in": "r²SCAN", "starting_structure": "a calculated one from the Materials Project"}, "values": {"log_moment_slope_with_log_volume": 1.07, "hydrostatic_bulk_modulus_GPa": 75.4}, "ground_state": {"method": "r²SCAN", "program": "our DFT code", "energy_above_hull_meV_per_atom": 64, "magnetic_order_without_4f_moments": "antiferromagnetic"}, "notes_on_the_results": {"notes": ["With 2% less and more volume (steps of 0.02 in ln V), and the shape and atoms relaxed, in the same magnetic order, the pressure changes by +1.55 and −1.47 GPa, which is a bulk modulus of 75.4 GPa. Each 1% of volume changes a by 0.32%, b by 0.22% and c by 0.46%.", "The integral of the spin density's size, which is 0.66 μB per atom, changes by −2.29% when squeezed and by +1.98% when stretched, so d ln m/d ln V is 1.07.", "The remaining notes are on the crystal's structure and ground state.", "Another structure of this formula, one built by analogy with a form of TbCoSi, in space group P4/nmm, lies 25 meV per atom below the crystal."]}, "run_times": {"this_property": ["Our DFT code, r²SCAN relaxation in a fixed cell, 8 runs (12 atoms, 350 k-points, spin-polarised): from 43 s (2 steps) to 1.8 min (3 steps) on 16 vCPUs (AMD EPYC), summing to 11 min."]}}